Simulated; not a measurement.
{"formula": "GaZr2(PO4)3", "space_group": "R-3c", "property": "band gap under pressure", "method": {"name": "r²SCAN, from cells of slightly less and more volume with the shape and atoms relaxed, at 0 K", "program": "dft", "known_error": "In our tests of r²SCAN on nine mostly stiff crystals without moments, the gap's dE/d ln V was on average 1.0 eV from the measured one and its dE/dP 7 meV per GPa, though a soft crystal's error per GPa can be many times that."}, "notes": ["The remaining notes are on the crystal's structure and ground state.", "The gap in r²SCAN is typically 20 to 30% too narrow, by our tests."], "caution": "Some of these results are doubtful; see the notes after them.", "structure": {"cell": {"a": 8.8, "c": 23.79}, "sites": [["Ga", "6b", 0, 0, 0], ["Zr", "12c", 0, 0, 0.1486], ["P", "18e", 0.2879, 0, 0.25], ["O", "36f", 0.0255, 0.1977, 0.906], ["O", "36f", 0.0357, 0.2077, 0.1981]], "relaxed_in": "r²SCAN", "starting_structure": "a calculated one from the Materials Project"}, "values": {"gap_slope_with_pressure_meV_per_GPa": null, "gap_slope_with_log_volume_eV": null, "least_direct_gap_slope_with_log_volume_eV": null, "hydrostatic_bulk_modulus_GPa": 121}, "ground_state": {"method": "r²SCAN", "program": "dft", "energy_above_hull_meV_per_atom": 44, "band_gap_eV": 4.83, "magnetic_order": "none"}, "notes_on_the_results": {"notes": ["With 2% less and more volume (steps of 0.02 in ln V), and the shape and atoms relaxed, the pressure changes by +2.49 and −2.35 GPa, which is a bulk modulus of 121 GPa. Each 1% of volume changes a by 0.30% and c by 0.40%.", "The r²SCAN gap changes by −48 meV when squeezed and by −29 meV when stretched. Those make no single slope. The squeezed side alone gives a dE/d ln V of 2.38 eV and the stretched side −1.47, and neither counts as a result.", "The least direct gap changes by −68 meV when squeezed and by +10 meV when stretched. Those make no single slope. The squeezed side alone gives a dE/d ln V of 3.40 eV and the stretched side 0.50, and neither counts as a result."]}, "run_times": {"this_property": ["r²SCAN relaxation in a fixed cell, 5 runs (36 atoms, 108 k-points): from 12 s (1 step) to 39 s (7 steps) on 16 vCPUs (AMD EPYC), summing to 2.2 min.", "r²SCAN single point with band energies, 3 runs (36 atoms, 25 k-points): from 9 s (bands at 26 k-points) to 14 s (bands at 25 k-points) on 16 vCPUs (AMD EPYC), summing to 35 s.", "Together these used 45 vCPU-minutes."]}}